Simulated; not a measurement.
{"formula": "ZnGeO3", "space_group": "R3c", "property": "point defect", "of": {"defect": "Al on Zn's site"}, "method": {"name": "r²SCAN supercell at one k-point, searched from several starting structures in PBEsol, relaxed in VASP, given its energies by single points in our DFT code, corrected for its size, and set against HSE06's band edges", "program": "VASP 6.6.1 for the supercells' structures, with our DFT code for their energies, our DFT code for the band edges and the permittivity, and pydefect 0.10.1 for the correction", "known_error": "Twenty donors' levels were 0.15 eV from measured ones on average, but the seven deeper than 0.1 eV were 0.4 off and the worst 1.4; formation energies were 0.5 eV off for Schottky and Frenkel pairs, nearly all in halides, and a like calculation of neutral oxygen vacancies was 0.8 eV off. All those tests but the oxygen vacancies' had VASP's energies for the supercells, and not our DFT code's. The cells weren't relaxed again in our DFT code, which would usually change the energies only slightly."}, "notes": ["Charges from +1 to −1 were calculated, in a supercell of 80 atoms whose images lie 10.0 Å apart. There, at one mean-value k-point, away from Γ, VASP relaxed ten defect structures with PBEsol, and then, with r²SCAN, the best at each charge that the defect held. A relaxation stops, often at its first step in the second functional, once it is predicted to gain under 4 meV more in the first or 8 meV in the second, and that gain is counted. One that runs out of steps may have up to 50 meV left. The size correction (after Kumagai and Oba) uses a static permittivity of 14 to 26 by axis.", "The remaining notes are on the crystal's structure and ground state.", "The gap of an oxide of Zn, Cd, In or tetravalent Sn in r²SCAN is often half the real one."], "caution": "Some of these results are doubtful; see the notes after them.", "structure": {"cell": {"a": 5.016, "c": 13.051}, "sites": [["Zn", "6a", 0, 0, 0], ["Ge", "6a", 0, 0, 0.2238], ["O", "18b", 0.0542, 0.345, 0.2967]], "relaxed_in": "r²SCAN", "starting_structure": "a calculated one from the Open Quantum Materials Database"}, "values": {"host_band_gap_eV": 3.68, "stable_charges": [1, 0], "further_charges_may_be_stable": true, "transition_levels": [{"charges": "+1/0", "above_valence_band_eV": 3.67, "below_conduction_band_eV": 0.01, "kind": "shallow donor"}], "formation_energy_with_fermi_level_at_valence_band_top_eV": {"+1": -2.71, "0": 0.95}, "formation_energy_with_fermi_level_in_mid_gap_eV": -0.87, "growth_for_these_energies": {"favours_the_defect": "most", "chemical_potentials_from_elements_at_0_K_eV": {"Al": -4.34, "Zn": -0.68}, "in_equilibrium_with": ["the phases into which the crystal would decompose, in its place", "elemental Ge", "solid GeO₂ from the Materials Project", "solid Zn₂GeO₄ from Alexandria", "solid ZnAl₂O₄ from the Materials Project"]}}, "ground_state": {"method": "r²SCAN", "program": "our DFT code", "energy_above_hull_meV_per_atom": 81, "magnetic_order": "none"}, "notes_on_the_results": {"notes": ["Aligned by the mean electrostatic potential, HSE06's valence-band top lies 0.96 eV below r²SCAN's, and its conduction-band bottom 0.30 eV above r²SCAN's, whose gap is 2.42 eV with the supercell's settings. Unless it is said below, a deep level stays put while those edges move, so its depth changes by that edge's shift.", "The formation energies and levels are from single points in our DFT code with r²SCAN, at the same k-point, on the structures that VASP relaxed: the perfect cell's and the defect's at a charge of +1. The elements' energies are our DFT code's too, as the chemical potentials are. The structures, the spins, the orbitals that decide which states count and the band masses are VASP's. So are r²SCAN's own gap and band edges above.", "The level (+1/0) is shallow: no deeper state of its electron was found by a search that began in PBEsol, and a hydrogen-like model with a calculated band mass of 0.26 free-electron masses binds it by roughly 0.012 eV.", "At a charge of +1, it has 6 O at 1.89 to 1.97 Å, where Zn had 6 O at 1.97 to 2.28 Å, and lies 0.3 Å off the site.", "These energies put the crystal 81 meV per atom above its competing phases of other formulas, so it is taken as level with them, which narrows the chemical potentials' range or fixes them.", "At a charge of −1 the extra electrons spread widely from each of the search's usual starting structures that settled in PBEsol, whose conduction band lies too low. So four distorted starting structures were relaxed again at a k-point where that band lies 0.81 eV higher. None gave a settled structure with those electrons localised in the gap. A DX centre isn't ruled out.", "O₂ is taken as no richer than at 1000 K and 1 bar, and all else is at 0 K. With the Fermi level less than 2.71 eV above the valence-band top its energy is below zero, so it would form until it had pushed the Fermi level back. No growth is in equilibrium with so unstable a crystal. Its own atoms' chemical potentials are on average 0.08 eV higher than those that are used, and one element's may be many times that, which would shift the formation energies, but not the levels.", "Only the nearest neighbours are listed, so longer bonds may be left out. HSE06 often makes so wide a gap too narrow, by a few tenths of an eV or, in the widest, by over 2 eV, so levels may lie further from one edge or both than is given, and one just inside the true gap may be missed. The edges' error also passes into the formation energies of charged states, and of those with a shallow or localised carrier.", "The remaining notes are on the crystal's structure and ground state.", "Another structure of this formula, one from the Materials Project in space group R-3, lies 65 meV per atom below the crystal."]}, "run_times": {"this_property": ["Our DFT code, r²SCAN single point, 3 runs: from 5 s (10 atoms, 98 k-points) to 28 s (80 atoms, 1 k-point, charged cell) on 4 vCPUs (Intel Xeon), summing to 53 s.", "Our DFT code, HSE06 single point (10 atoms, 98 k-points): 15 s on 16 vCPUs (AMD EPYC).", "Our DFT code, r²SCAN single point with band energies (10 atoms, 6×6×6 k-mesh, bands at 4 k-points): 7 s on 4 vCPUs (AMD EPYC).", "Our DFT code, r²SCAN DFPT Γ-point phonons, permittivity and Born charges with their ground state (10 atoms, 162 k-points, further k-points of its own for the field's response): 2.2 min on 4 vCPUs (AMD EPYC 7R43).", "pydefect, finite-size charge corrections, 12 runs: 2 s each on 4 vCPUs, summing to 24 s.", "Its runs, timed or not, include those on the perfect crystal, and any on an element, but not those behind its hull of competing phases."]}}